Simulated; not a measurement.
{"formula": "MgZr6Sb2", "space_group": "P-62m", "property": "orbital make-up of the electronic states", "method": {"name": "r²SCAN, with Löwdin's projections of the states", "program": "our DFT code", "known_error": "In our tests on 61 crystals, our DFT code and VASP agreed within 0.05 eV on a centre and 1 point on a share nine times in ten, but another choice of orbitals often changes a share by 10 to 60% of itself, and typically moves a centre by 0.1 eV, or by 0.3 for an early metal's d and 0.7 for a metal's p."}, "notes": ["Our DFT code projects the states on free atoms' orbitals, made orthogonal by Löwdin's method, and our own script averages over energy, so counts and shares are approximate.", "A shell's centre is the mean energy of the middle 80% of its filled states, over all its element's atoms, and its marks are the means around their 10% and 90% points. Its count includes its share of the bonds, so a formally empty shell has one too.", "Energies are from the Fermi level, and states are counted down to −17 eV. A shell may have gaps between its marks, so its centre is a mean and needn't be a level. Weight in a distant band can pull a mark far out, and the centre too.", "Densities of states are of both spins, and are converged to about 5%, except beside narrow peaks and in dips. Those at the Fermi level are averaged over about 0.1 eV, so beside a steep edge they take in its tail.", "The rest of the states lies in shells that aren't named, such as most elements' outer s, or in no orbital, as between the atoms. Most metals' empty p shells aren't projected on, so their neighbours' counts and shares take in part of that weight.", "These states are calculated without spin–orbit coupling, which would split Sb 5p."], "structure": {"cell": {"a": 7.75, "c": 3.931}, "sites": [["Mg", "1a", 0, 0, 0], ["Zr", "3f", 0.4092, 0, 0], ["Zr", "3g", 0.7492, 0, 0.5], ["Sb", "2d", "1/3", "2/3", 0.5]], "relaxed_in": "r²SCAN", "starting_structure": "a calculated one from the Alexandria database"}, "values": {"filled_shells": {"Zr 4d": {"electrons_per_atom": 3.2, "centre_eV": -1.29, "lower_mark_eV": -3.9, "upper_mark_eV": -0.3}, "Sb 5s": {"electrons_per_atom": 1.5, "centre_eV": -10.07, "lower_mark_eV": -10.6, "upper_mark_eV": -8.2}, "Sb 5p": {"electrons_per_atom": 3.7, "centre_eV": -3.44, "lower_mark_eV": -4.7, "upper_mark_eV": -1.5}}, "states_at_the_fermi_level_per_eV_per_atom": 0.63, "mean_states_per_eV_per_atom_in_ranges_from_the_fermi_level": {"−1.5 to 0 eV": 1.16, "−0.3 to 0 eV": 0.96, "0 to 0.3 eV": 0.44, "0 to 1.5 eV": 0.72}, "shares_at_the_fermi_level_percent": {"Zr 4d": 90, "Sb 5p": 2, "the rest": 8}, "states_at_the_fermi_level_per_eV_per_atom_of_its_element": {"Zr 4d": 0.85, "Sb 5s": 0.003, "Sb 5p": 0.059}}, "ground_state": {"method": "r²SCAN", "program": "our DFT code", "energy_above_hull_meV_per_atom": 94, "magnetic_order": "none"}, "notes_on_the_results": {"notes": ["Within 1.5 eV of the Fermi level the density of states, per eV and atom and averaged over about 0.1 eV, is highest (1.75) at −0.45 eV. It stays above half of that from −1.08 to −0.12 eV. Within 1.5 eV of the Fermi level it is lowest (0.28) at +0.50 eV."]}, "run_times": {"this_property": ["Our DFT code, r²SCAN single point with density of states (9 atoms, 324 k-points, 1,700-point k-mesh for the density of states): 16 s on 16 vCPUs (AMD EPYC)."]}}